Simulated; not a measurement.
{"formula": "LaIrSn3", "space_group": "I4mm", "property": "orbital make-up of the electronic states", "method": {"name": "r²SCAN, with Löwdin's projections of the states", "program": "our DFT code", "known_error": "In our tests on 61 crystals, our DFT code and VASP agreed within 0.05 eV on a centre and 1 point on a share nine times in ten, but another choice of orbitals often changes a share by 10 to 60% of itself, and typically moves a centre by 0.1 eV, or by 0.3 for an early metal's d and 0.7 for a metal's p."}, "notes": ["Our DFT code projects the states on free atoms' orbitals, made orthogonal by Löwdin's method, and our own script averages over energy, so counts and shares are approximate.", "A shell's centre is the mean energy of the middle 80% of its filled states, over all its element's atoms, and its marks are the means around their 10% and 90% points. Its count includes its share of the bonds, so a formally empty shell has one too.", "Energies are from the Fermi level, and states are counted down to −12 eV, or −17 for La 5d, Sn 5s and Sn 5p. A shell may have gaps between its marks, so its centre is a mean and needn't be a level. Weight in a distant band can pull a mark far out, and the centre too.", "Densities of states are of both spins, and are converged to about 5%, except beside narrow peaks and in dips. Those at the Fermi level are averaged over about 0.1 eV, so beside a steep edge they take in its tail.", "The rest of the states lies in shells that aren't named, such as most elements' outer s, or in no orbital, as between the atoms. Most metals' empty p shells aren't projected on, so their neighbours' counts and shares take in part of that weight.", "The d shell of La is wide enough to take in part of the neighbours' states, so its weight in the filled states and at the Fermi level can be too high.", "The f shell of La is empty in the free atom, so its count is mixed in from other states, and its weight in the filled states and at the Fermi level depends much on the projection.", "These states are calculated without spin–orbit coupling, which would split Ir 5d and Sn 5p."], "values": {"filled_shells": {"La 5d": {"electrons_per_atom": 2.1, "centre_eV": -2.66, "lower_mark_eV": -7.6, "upper_mark_eV": -0.7}, "La 4f": {"electrons_per_atom": 0.2, "centre_eV": -1.41, "lower_mark_eV": -4.7, "upper_mark_eV": -0.2}, "Ir 5d": {"electrons_per_atom": 8.2, "centre_eV": -3.04, "lower_mark_eV": -4.8, "upper_mark_eV": -1.4}, "Sn 5s": {"electrons_per_atom": 1.4, "centre_eV": -7.72, "lower_mark_eV": -10.2, "upper_mark_eV": -2.9}, "Sn 5p": {"electrons_per_atom": 2.6, "centre_eV": -3.39, "lower_mark_eV": -7.5, "upper_mark_eV": -1.0}}, "states_at_the_fermi_level_per_eV_per_atom": 0.31, "mean_states_per_eV_per_atom_in_ranges_from_the_fermi_level": {"−1.5 to 0 eV": 0.45, "−0.3 to 0 eV": 0.31, "0 to 0.3 eV": 0.34, "0 to 1.5 eV": 0.8}, "shares_at_the_fermi_level_percent": {"Sn 5p": 40, "Ir 5d": 19, "La 5d": 18, "La 4f": 8, "Sn 5s": 8, "the rest": 6}, "states_at_the_fermi_level_per_eV_per_atom_of_its_element": {"La 5d": 0.29, "La 4f": 0.13, "Ir 5d": 0.29, "Sn 5s": 0.044, "Sn 5p": 0.21}}, "structure": {"cell": {"a": 4.794, "c": 10.992}, "sites": [["La", "2a", 0, 0, 0], ["Ir", "2a", 0, 0, 0.3304], ["Sn", "2a", 0, 0, 0.5618], ["Sn", "4b", 0, 0.5, 0.2361]], "relaxed_in": "r²SCAN", "starting_structure": "a calculated one from the Alexandria database"}, "ground_state": {"method": "r²SCAN", "program": "our DFT code", "energy_above_hull_meV_per_atom": 29, "magnetic_order": "none"}, "notes_on_the_results": {"notes": ["Within 1.5 eV of the Fermi level the density of states, per eV and atom and averaged over about 0.1 eV, is highest (5.43) at the upper end of that range. Within 1.5 eV of the Fermi level it is lowest (0.31) at −0.10 eV."]}, "run_times": {"this_property": ["Our DFT code, r²SCAN single point with density of states (5 atoms, 8×8×8 k-mesh, 15×15×15 k-mesh for the density of states): 1.8 min on 4 vCPUs (Intel Xeon)."]}}